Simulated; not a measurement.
{"material": "amorphous Y₂Zr₂O₇ on 4H-SiC", "family": "amorphous insulators on GaN and silicon carbide", "design": {"channel": "4H-SiC", "host": "Zr", "guest": "Y", "share": 0.5, "nitrogen": 0}, "what": "one cell of amorphous Y₂Zr₂O₇", "formula": "Y18Zr18O63", "method": "Quenched from the melt with the learned potential PET-MAD, which also gave the vibrations, and relaxed with its cell in r²SCAN (our DFT code). The gap with vibrations is from one snapshot, so its difference from the gap at rest is noisy. A gap is at Γ. It passes over one filled level for every 20 anions, and up to as many empty ones that are spread over fewer than ten atoms. The optical permittivity is from r²SCAN in VASP.", "check_against_measurements": {"summary": "Barriers for holes were compared with 18 photoemission values from three groups, mostly of simple oxides on GaN. A change of insulator within one group's values was 0.63 eV off, against 1.03 eV for predicting no change, but among the metal oxides alone it was hardly better than predicting no change. Barriers for electrons failed the same check (1.6 eV off, no better than no change), and oxynitrides, the interface's own dipole and the other properties are unchecked.", "properties": {"barrier for holes": {"bar": "missed, with an error in a change of 0.63 eV, where 0.5 was allowed and predicting no change gives 1.03", "least_change_taken_as_resolved": "0.65 eV"}}, "failed": {"barrier for electrons": "an error in a change of 1.63 eV, against a bar of 0.50 and 1.60 for predicting no change"}}, "known_limit": "Against 12 measured cases on GaN and SiC, ten of this method's conduction edges were within about 0.8 eV, as often high as low. MgO's was about 3 eV too low, and that of an oxide of Al and Ti 1.5 eV too high. So a change in the barrier for electrons between insulators was no better than predicting none.", "caveats": ["By our own rule, a cell is partly crystallised if its cations' strongest Bragg peak is over half a perfect crystal's. Glassy ones have 0.15 to 0.4 of it, and some lie between.", "The hybrid's gaps of these glasses can miss those of real films by about 2 eV either way. Silica's is 9.9 eV against a measured 8.9 (Afanas'ev and Stesmans, 2000), and MgO's barriers on GaN are 2.3 eV for holes and 0.1 for electrons, against a measured 1.2 and 2.8 (Supardan and colleagues, 2019)."], "quench_ps": 14.1, "partly_crystallised": false, "density_g_cm3": 5.109, "optical_permittivity_zz": 4.058, "gap_ev": {"r2scan": 4.194, "hse06": 5.228, "dielectric_dependent_pbe0": 5.953, "dielectric_dependent_pbe0_with_vibrations": 5.486}, "cations": {"Y": {"anions_around": 6.667, "median_bond_angstrom": 2.301}, "Zr": {"anions_around": 6.111, "median_bond_angstrom": 2.106}}, "largest_force_left_ev_angstrom": 0.038, "structure_from_learned_potential": {"lattice_angstrom": [[11.145, 0.0, 0.0], [0.0, 11.145, 0.0], [0.0, 0.0, 11.145]], "sites_fractional": [["Zr", 0.4902, 0.3136, 0.4431], ["Zr", 0.5157, 0.1816, 0.7063], ["O", 0.8901, 0.3254, 0.6027], ["Y", 0.2092, 0.3367, 0.2423], ["Y", 0.463, 0.704, 0.8559], ["O", 0.3443, 0.5499, 0.9215], ["Zr", 0.4475, 0.5421, 0.2515], ["Y", 0.7566, 0.0899, 0.2498], ["O", 0.2349, 0.1499, 0.1828], ["O", 0.2057, 0.8929, 0.2511], ["Zr", 0.7263, 0.9896, 0.757], ["O", 0.395, 0.0411, 0.0214], ["O", 0.2821, 0.5156, 0.1846], ["Y", 0.746, 0.2427, 0.9508], ["O", 0.4056, 0.7221, 0.2252], ["O", 0.0282, 0.5373, 0.1389], ["O", 0.8192, 0.7087, 0.0419], ["Zr", 0.9631, 0.3742, 0.1045], ["O", 0.9613, 0.7575, 0.6264], ["O", 0.1264, 0.1978, 0.4399], ["Y", 0.335, 0.942, 0.7155], ["Zr", 0.5663, 0.979, 0.9932], ["O", 0.9519, 0.8449, 0.8735], ["O", 0.697, 0.9324, 0.126], ["O", 0.5486, 0.0331, 0.8169], ["O", 0.3922, 0.2833, 0.0266], ["O", 0.4264, 0.1434, 0.5385], ["O", 0.4888, 0.5722, 0.6996], ["Y", 0.2266, 0.229, 0.6109], ["O", 0.3372, 0.1383, 0.7609], ["Zr", 0.996, 0.3291, 0.4456], ["O", 0.0868, 0.5515, 0.8665], ["Y", 0.2919, 0.8735, 0.0693], ["O", 0.0979, 0.1997, 0.7841], ["Y", 0.0191, 0.6179, 0.3134], ["Zr", 0.78, 0.1906, 0.5737], ["Zr", 0.5287, 0.0109, 0.443], ["Zr", 0.8529, 0.8901, 0.0295], ["O", 0.787, 0.4188, 0.1142], ["Y", 0.5854, 0.8169, 0.2362], ["O", 0.4456, 0.9728, 0.278], ["O", 0.2078, 0.6966, 0.6585], ["Zr", 0.1852, 0.5462, 0.0233], ["Zr", 0.7358, 0.5595, 0.3813], ["Y", 0.4396, 0.159, 0.1829], ["Zr", 0.017, 0.0412, 0.8184], ["O", 0.4828, 0.34, 0.7762], ["O", 0.291, 0.9093, 0.5156], ["O", 0.6369, 0.0573, 0.5944], ["O", 0.1635, 0.7075, 0.418], ["O", 0.1468, 0.3535, 0.0427], ["O", 0.6239, 0.3062, 0.5744], ["O", 0.0069, 0.2709, 0.2438], ["O", 0.1301, 0.9381, 0.7106], ["O", 0.8369, 0.5196, 0.7607], ["O", 0.5741, 0.4622, 0.3743], ["Zr", 0.5171, 0.6875, 0.5671], ["Y", 0.9928, 0.4013, 0.7717], ["O", 0.127, 0.0143, 0.9575], ["O", 0.4793, 0.8131, 0.6887], ["Zr", 0.3182, 0.8073, 0.3638], ["O", 0.167, 0.723, 0.0313], ["O", 0.6819, 0.6062, 0.5483], ["O", 0.4947, 0.8201, 0.035], ["O", 0.7323, 0.8359, 0.6636], ["O", 0.7052, 0.8782, 0.9014], ["O", 0.7032, 0.2024, 0.7652], ["O", 0.8843, 0.4655, 0.3695], ["O", 0.3483, 0.3705, 0.5358], ["O", 0.6279, 0.1443, 0.0829], ["O", 0.6494, 0.6307, 0.2313], ["O", 0.6472, 0.6314, 0.8807], ["O", 0.5756, 0.1659, 0.3471], ["O", 0.8753, 0.0515, 0.6608], ["O", 0.0119, 0.9278, 0.4394], ["O", 0.8476, 0.056, 0.9097], ["O", 0.4029, 0.335, 0.2824], ["Y", 0.8358, 0.8573, 0.4958], ["Y", 0.2352, 0.177, 0.9611], ["O", 0.3917, 0.6233, 0.4431], ["O", 0.1194, 0.4591, 0.3837], ["O", 0.6974, 0.9529, 0.3729], ["O", 0.6483, 0.4091, 0.9223], ["Y", 0.6546, 0.46, 0.7195], ["O", 0.9256, 0.3091, 0.9402], ["Y", 0.8178, 0.711, 0.7923], ["Y", 0.0836, 0.0503, 0.2874], ["Zr", 0.1108, 0.8284, 0.5579], ["Y", 0.1256, 0.7476, 0.8333], ["O", 0.5237, 0.512, 0.0895], ["O", 0.1121, 0.3908, 0.6091], ["O", 0.8521, 0.1846, 0.4098], ["O", 0.514, 0.8225, 0.4337], ["Y", 0.2328, 0.539, 0.5399], ["O", 0.306, 0.83, 0.8687], ["O", 0.8459, 0.7062, 0.3678], ["Zr", 0.4624, 0.4136, 0.9414], ["Zr", 0.6997, 0.5638, 0.046], ["O", 0.9214, 0.9991, 0.1705]]}, "structure_after_r2scan": {"lattice_angstrom": [[11.267, 0.019, -0.069], [0.019, 11.148, -0.264], [-0.069, -0.264, 11.006]], "sites_fractional": [["Zr", 0.4934, 0.3189, 0.443], ["Zr", 0.5154, 0.1801, 0.7028], ["O", 0.8974, 0.3177, 0.607], ["Y", 0.2126, 0.3394, 0.2456], ["Y", 0.4554, 0.6945, 0.8551], ["O", 0.3392, 0.5408, 0.9187], ["Zr", 0.4516, 0.5455, 0.2557], ["Y", 0.7559, 0.0915, 0.2453], ["O", 0.2388, 0.1505, 0.1811], ["O", 0.2133, 0.8949, 0.2609], ["Zr", 0.7216, 0.9897, 0.7512], ["O", 0.3961, 0.0348, 0.0143], ["O", 0.2859, 0.516, 0.1889], ["Y", 0.746, 0.2436, 0.952], ["O", 0.4072, 0.7258, 0.2247], ["O", 0.0316, 0.5395, 0.1452], ["O", 0.8072, 0.7112, 0.0528], ["Zr", 0.9662, 0.3752, 0.1053], ["O", 0.9541, 0.757, 0.6131], ["O", 0.1264, 0.1953, 0.4383], ["Y", 0.3322, 0.9392, 0.728], ["Zr", 0.5677, 0.9752, 0.9879], ["O", 0.9438, 0.8331, 0.8705], ["O", 0.6954, 0.9352, 0.1211], ["O", 0.5491, 0.0364, 0.8139], ["O", 0.3914, 0.2802, 0.0234], ["O", 0.4275, 0.1486, 0.5312], ["O", 0.4819, 0.5738, 0.6836], ["Y", 0.2305, 0.2297, 0.6087], ["O", 0.3391, 0.1382, 0.7577], ["Zr", 0.9986, 0.328, 0.4483], ["O", 0.086, 0.5531, 0.8731], ["Y", 0.3101, 0.868, 0.0849], ["O", 0.099, 0.1977, 0.7821], ["Y", 0.0155, 0.6158, 0.3255], ["Zr", 0.7803, 0.1914, 0.573], ["Zr", 0.53, 0.0172, 0.4335], ["Zr", 0.8487, 0.8848, 0.0255], ["O", 0.7914, 0.425, 0.1134], ["Y", 0.5902, 0.8158, 0.2306], ["O", 0.4543, 0.9751, 0.263], ["O", 0.2012, 0.6974, 0.6664], ["Zr", 0.1859, 0.5475, 0.0293], ["Zr", 0.7379, 0.5603, 0.3878], ["Y", 0.4426, 0.1608, 0.1772], ["Zr", 0.0106, 0.047, 0.8179], ["O", 0.4817, 0.3433, 0.7696], ["O", 0.2868, 0.9066, 0.5274], ["O", 0.6338, 0.0596, 0.5892], ["O", 0.167, 0.7041, 0.4217], ["O", 0.1473, 0.3532, 0.0445], ["O", 0.6287, 0.3076, 0.5728], ["O", 0.008, 0.2736, 0.2434], ["O", 0.1263, 0.9344, 0.7205], ["O", 0.8371, 0.5153, 0.7651], ["O", 0.5749, 0.4682, 0.3826], ["Zr", 0.5283, 0.6976, 0.5693], ["Y", 0.9948, 0.4001, 0.7756], ["O", 0.1114, 0.0226, 0.9604], ["O", 0.478, 0.8123, 0.7003], ["Zr", 0.3175, 0.8015, 0.3733], ["O", 0.1753, 0.7242, 0.0415], ["O", 0.6907, 0.6069, 0.5616], ["O", 0.5027, 0.8149, 0.0327], ["O", 0.7213, 0.8371, 0.6448], ["O", 0.7028, 0.8742, 0.89], ["O", 0.7025, 0.2015, 0.7632], ["O", 0.8857, 0.4654, 0.381], ["O", 0.346, 0.3701, 0.5293], ["O", 0.6277, 0.1454, 0.0779], ["O", 0.6445, 0.6275, 0.2395], ["O", 0.6426, 0.6262, 0.8717], ["O", 0.5781, 0.1715, 0.3432], ["O", 0.8695, 0.0446, 0.652], ["O", 0.0184, 0.9262, 0.4379], ["O", 0.842, 0.0542, 0.905], ["O", 0.4086, 0.34, 0.2791], ["Y", 0.8392, 0.8715, 0.4883], ["Y", 0.2324, 0.1741, 0.9621], ["O", 0.3951, 0.6284, 0.4424], ["O", 0.1201, 0.4585, 0.3894], ["O", 0.6964, 0.9549, 0.366], ["O", 0.6451, 0.4063, 0.9239], ["Y", 0.6499, 0.4632, 0.7232], ["O", 0.9261, 0.3036, 0.939], ["Y", 0.8133, 0.7082, 0.766], ["Y", 0.0861, 0.047, 0.2848], ["Zr", 0.1078, 0.8275, 0.5625], ["Y", 0.1238, 0.7498, 0.8457], ["O", 0.5212, 0.5211, 0.0846], ["O", 0.116, 0.3916, 0.613], ["O", 0.8529, 0.181, 0.4078], ["O", 0.5104, 0.83, 0.4353], ["Y", 0.2399, 0.5398, 0.5454], ["O", 0.3054, 0.827, 0.8784], ["O", 0.8417, 0.7064, 0.3682], ["Zr", 0.4592, 0.4097, 0.9426], ["Zr", 0.6972, 0.5634, 0.043], ["O", 0.9194, 0.9943, 0.1706]]}, "run_times": ["r²SCAN and HSE06 on the channel's crystal in our DFT code (8 atoms): 8 s on 16 vCPUs (Intel Xeon).", "melt, quench and vibrations of the glass with PET-MAD, 6 runs (99 atoms): 1,968 to 2,516 s each on 4 vCPUs (AMD EPYC).", "r²SCAN relaxation of the glass in our DFT code, 6 runs (99 atoms): 97 to 996 s each on 16 vCPUs (AMD EPYC, Intel Xeon).", "levels of the glass in our DFT code, once with HSE06 and twice with dielectric-dependent PBE0, 6 runs (99 atoms): 216 to 471 s each on 16 vCPUs (AMD EPYC, Intel Xeon).", "melt and quench of the insulator on the channel with PET-MAD, 10 runs (268 atoms): 637 to 2,072 s each on 16 vCPUs (AMD EPYC, Intel Xeon).", "r²SCAN relaxation of the stack in our DFT code, 10 runs (364 atoms): 155 to 815 s each on 16 vCPUs (AMD EPYC, Intel Xeon)."]}